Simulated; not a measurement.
{"formula": "Sr2Cu12Zn5", "space_group": "R-3m", "property": "relaxed structure and formation energy", "method": {"name": "r²SCAN", "program": "dft", "known_error": "On alloys and other crystals with few anions or none in our tests, it missed measured formation enthalpies by 0.05 eV per atom and volumes by 1.5% on average. Its competing phases and elements may have used any of our builds. Put on one zero, their energies agreed within 0.13 meV per atom in nine of ten, but about one magnetic run in fifty ended in another state."}, "notes": ["A learned potential took the relaxation's first steps, and DFT finished it. No distortion of lower symmetry was looked for, except any that an order of spins or orbitals brings, so the crystal may be unstable against one.", "The hull is built from a list of measured and predicted phases of these elements, in the same method. Most of those were relaxed by a learned potential and then loosely by DFT, which in a few left the potential's cell as it was.", "In our tests the cohesive energies of 22 transition metals missed by 0.4 eV per atom on average, and a compound carries its elements' errors in proportion.", "The states at the Fermi level are averaged over about 0.1 eV.", "A label such as Cu1 counts that element's sites, in the structure's order.", "The formation energy is relative to fcc Sr (ferromagnetic in r²SCAN, unlike the real metal; the moments lower that metal by about 8 meV per Sr atom), fcc Cu and hcp Zn.", "Our list of phases has no other structure of this formula, so none was compared."], "values": {"formation_energy_eV_per_atom": -0.073, "energy_above_hull_meV_per_atom": 48, "cohesive_energy_eV_per_atom": 3.11, "band_gap_eV": 0.0, "states_at_fermi_level_per_eV_per_atom": 0.38, "unenhanced_sommerfeld_coefficient_mJ_per_K2_per_mol_of_atoms": 0.89, "density_g_per_cm3": 7.49, "volume_Å3_per_atom": 14.75, "magnetic_order": "none", "dimensions_of_bonding": 3, "is_polar": false, "nearest_neighbours_Å": {"Zn–Zn": 2.47, "Cu–Zn": 2.49, "Sr–Cu": 3.13}, "neighbours": {"Sr": "15 Cu at 3.13 to 3.31 Å, 4 Zn (1 at 3.21 and 3 at 3.44 Å) and 1 Sr at 3.78 Å", "Cu1": "4 Zn (2 at 2.49 and 2 at 2.83 Å), 6 Cu (2 at 2.55, 2 at 2.58 and 2 at 2.70 Å) and 2 Sr at 3.13 Å [distorted icosahedron]", "Cu2": "3 Zn (2 at 2.50 and 1 at 2.66 Å), 6 Cu (2 at 2.58, 2 at 2.60 and 2 at 2.70 Å) and 3 Sr (1 at 3.14, 1 at 3.28 and 1 at 3.31 Å) [distorted icosahedron]", "Zn1": "4 Zn (1 at 2.47 and 3 at 2.67 Å), 9 Cu (3 at 2.66 and 6 at 2.83 Å) and 1 Sr at 3.21 Å", "Zn2": "8 Cu (4 at 2.49 and 4 at 2.50 Å), 2 Zn at 2.67 Å and 2 Sr at 3.44 Å [icosahedron]"}, "lowest_mixture_of_other_formulas": [{"formula": "SrCu9Zn4", "space_group": "I4/mcm", "share_of_atoms": 0.755, "formation_energy_eV_per_atom": -0.118, "structure_is_from": "Alexandria"}, {"formula": "SrCu2Zn", "space_group": "R-3m", "share_of_atoms": 0.19, "formation_energy_eV_per_atom": -0.161, "structure_is_from": "OQMD"}, {"formula": "SrCu13", "space_group": "Fm-3c", "share_of_atoms": 0.055, "formation_energy_eV_per_atom": -0.031, "structure_is_by_analogy": true}], "energy_above_that_mixture_meV_per_atom": 48}, "structure": {"cell": {"a": 8.753, "c": 12.673}, "sites": [["Sr", "6c", 0, 0, 0.3509], ["Cu", "18f", 0.2909, 0, 0], ["Cu", "18h", 0.1623, 0.8377, 0.1763], ["Zn", "6c", 0, 0, 0.0974], ["Zn", "9d", 0.5, 0, 0.5]], "relaxed_in": "r²SCAN", "before_relaxation": {"source": "a calculated one from the Alexandria database", "space_group": "R-3m", "cell": {"a": 8.865, "c": 12.84}, "sites": [["Sr", "6c", 0, 0, 0.3507], ["Cu", "18f", 0.2945, 0, 0], ["Cu", "18h", 0.1635, 0.8365, 0.1768], ["Zn", "6c", 0, 0, 0.0991], ["Zn", "9d", 0.5, 0, 0.5]]}}, "notes_on_the_results": {"notes": ["The relaxed crystal is itself among the listed phases, one from Alexandria.", "No lower state came from starting with parallel spins."]}, "run_times": {"relaxation_and_ground_state": ["The learned potential PET-MAD, first guess at the structure, which DFT may not use (19 atoms): 15 s on 4 vCPUs (AMD EPYC).", "r²SCAN single point, 4 runs (19 atoms): from 16 s (112 k-points, light settings) to 48 s (112 k-points, spin-polarised, light settings) on 4 vCPUs (Intel Xeon), summing to 2.2 min.", "r²SCAN single point (19 atoms, 400 k-points): 22 s on 16 vCPUs (Intel Xeon).", "r²SCAN relaxation (19 atoms, 175 k-points, 5 steps): 20 s on 16 vCPUs (Intel Xeon).", "r²SCAN single point with band energies (19 atoms, 175 k-points, bands at 98 k-points): 30 s on 16 vCPUs (Intel Xeon).", "Together these used 29 vCPU-minutes."]}}